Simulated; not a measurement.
{"formula": "Pd6AgSn", "space_group": "P4/mmm", "property": "orbital make-up of the electronic states", "method": {"name": "r²SCAN, with Löwdin's projections of the states", "program": "our DFT code", "known_error": "In our tests on 61 crystals, our DFT code and VASP agreed within 0.05 eV on a centre and 1 point on a share nine times in ten, but another choice of orbitals often changes a share by 10 to 60% of itself, and typically moves a centre by 0.1 eV, or by 0.3 for an early metal's d and 0.7 for a metal's p."}, "notes": ["Our DFT code projects the states on free atoms' orbitals, made orthogonal by Löwdin's method, and our own script averages over energy, so counts and shares are approximate.", "A shell's centre is the mean energy of the middle 80% of its filled states, over all its element's atoms, and its marks are the means around their 10% and 90% points. Its count includes its share of the bonds, so a formally empty shell has one too.", "Energies are from the Fermi level, and states are counted down to −12 eV, or −17 for Sn 5s and Sn 5p. A shell may have gaps between its marks, so its centre is a mean and needn't be a level. Weight in a distant band can pull a mark far out, and the centre too.", "Densities of states are of both spins, and are converged to about 5%, except beside narrow peaks and in dips. Those at the Fermi level are averaged over about 0.1 eV, so beside a steep edge they take in its tail.", "The rest of the states lies in shells that aren't named, such as most elements' outer s, or in no orbital, as between the atoms. Most metals' empty p shells aren't projected on, so their neighbours' counts and shares take in part of that weight.", "These states are calculated without spin–orbit coupling, which would split Sn 5p."], "values": {"filled_shells": {"Pd 4d": {"electrons_per_atom": 9.4, "centre_eV": -2.48, "lower_mark_eV": -4.6, "upper_mark_eV": -0.7}, "Ag 4d": {"electrons_per_atom": 9.8, "centre_eV": -4.37, "lower_mark_eV": -5.3, "upper_mark_eV": -2.1}, "Sn 5s": {"electrons_per_atom": 1.3, "centre_eV": -8.13, "lower_mark_eV": -9.5, "upper_mark_eV": -1.9}, "Sn 5p": {"electrons_per_atom": 2.4, "centre_eV": -4.26, "lower_mark_eV": -5.8, "upper_mark_eV": -1.4}}, "states_at_the_fermi_level_per_eV_per_atom": 0.73, "mean_states_per_eV_per_atom_in_ranges_from_the_fermi_level": {"−1.5 to 0 eV": 1.49, "−0.3 to 0 eV": 1.05, "0 to 0.3 eV": 0.53, "0 to 1.5 eV": 0.31}, "shares_at_the_fermi_level_percent": {"Pd 4d": 74, "Sn 5p": 5, "Sn 5s": 3, "Ag 4d": 3, "the rest": 16}, "states_at_the_fermi_level_per_eV_per_atom_of_its_element": {"Pd 4d": 0.71, "Ag 4d": 0.15, "Sn 5s": 0.2, "Sn 5p": 0.28}}, "structure": {"cell": {"a": 4.063, "c": 7.628}, "sites": [["Pd", "1a", 0, 0, 0], ["Pd", "1b", 0, 0, 0.5], ["Pd", "4i", 0, 0.5, 0.2525], ["Ag", "1c", 0.5, 0.5, 0], ["Sn", "1d", 0.5, 0.5, 0.5]], "relaxed_in": "r²SCAN", "starting_structure": "a calculated one from the Alexandria database"}, "ground_state": {"method": "r²SCAN", "program": "our DFT code", "energy_above_hull_meV_per_atom": 30, "magnetic_order": "none"}, "notes_on_the_results": {"notes": ["Within 1.5 eV of the Fermi level the density of states, per eV and atom and averaged over about 0.1 eV, is highest (2.36) at the lower end of that range. Within 1.5 eV of the Fermi level it is lowest (0.21) at +1.45 eV."]}, "run_times": {"this_property": ["Our DFT code, r²SCAN single point with density of states (8 atoms, 405 k-points, 2,304-point k-mesh for the density of states): 13 s on 16 vCPUs (AMD EPYC)."]}}